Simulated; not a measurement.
{"material": "amorphous Zr₅₈Pb₃₇Ba₅ oxide", "family": "optical oxide films and glasses", "design": {"base": "Zr", "second": "Ba", "second_percent": 5, "third": "Pb", "third_percent": 37, "fourth": null, "fourth_percent": 0}, "nominal_atomic_percent": {"Ba": 1.94, "O": 61.24, "Pb": 14.34, "Zr": 22.48}, "method": "One cell of this glass, which learned potentials quenched from the melt and DFT then relaxed. One cell's values scatter about the glass's. Springs kept the hot anions from pairing. So fast a quench leaves more disorder than a real glass has, and the composition may really crystallise or unmix. VASP then calculated the cells in r²SCAN+rVV10 at one k-point, without spin. A cell counts as relaxed if no force is over 0.15 eV/Å. A learned potential proposes how the ions follow a strain or a field, and directions in which it slides are pinned. That can leave one cell's modulus a fifth too high. The moduli are Voigt's averages, an upper bound. Neighbours are counted within 1.32 times the cation's usual distance to its three nearest anions, and their means are over the cations. The mean bond length averages each kind of bond's median. The formation energy is from the elements' crystals and molecules, whose runs had their own cutoff and k-meshes, with no correction. The electrons' responses are plain r²SCAN's. The spectrum is of independent electrons on a finer mesh, with the empty bands raised by HSE06's shift. Tauc's line is fitted where α is 30,000 to 200,000 per cm, and no gap is given where it ends well below the cells' lowest transitions. The index is at 633 nm, from ε∞ in a finite field, with that spectrum's dispersion.", "check_against_measurements": {"summary": "Against measurements on dense films and bulk glasses of oxides and oxynitrides, this method's mean error, and its root-mean-square error in a change, were: density 1% low and 5% (45 cases); Young's modulus 18% low and 21% (29 cases); index 1% high and 3% (34 cases); dielectric constant κ 3% low and 37% (76 cases); Tauc gap 13% low and 23% (31 cases, and 1 with no value). Over amorphous materials of all sorts, they were 1% high and 2% for 50 bond lengths, and 1% high and 13% for 53 coordination numbers. No formation energy or thermal conductivity was compared.", "properties": {"density": {"bar": "met", "least_change_taken_as_resolved": "12%"}, "Young's modulus": {"bar": "missed, with an error in a change of 21% (23% among films), against a bar of 11% and 64% for predicting no change", "least_change_taken_as_resolved": "26%"}, "refractive index": {"bar": "missed, with an error in a change of 4.1% among films, against a bar of 3.5% and 19% for predicting no change", "least_change_taken_as_resolved": "7%"}, "dielectric constant κ": {"bar": "missed, with an error in a change of 37% (45% among films), against a bar of 15% and 90% for predicting no change", "least_change_taken_as_resolved": "57%"}, "Tauc gap": {"bar": "missed, with an error in a change of 23%, against a bar of 9% and 39% for predicting no change", "least_change_taken_as_resolved": "26%"}, "mean bond length": {"bar": "missed, with an error in a change of 2.7% among films, against a bar of 2% and 22% for predicting no change", "least_change_taken_as_resolved": "4%"}, "mean coordination number": {"bar": "missed, with an error in a change of 13% (15% among films), against a bar of 10% and 69% for predicting no change", "least_change_taken_as_resolved": "17%"}}}, "known_limit": "In the comparison with measurements, five of nine films with much La or Zr had a calculated κ of 1.6 to 1.8 times the measured one, though two of LaLuO₃ had a third too little. So a rise in κ that comes from adding either may not be real.", "atoms_in_the_cell": {"Ba": 2, "O": 60, "Pb": 14, "Zr": 22}, "density_g_per_cm3": 6.234, "youngs_modulus_gpa": 57.367, "mean_coordination": 5.447, "mean_bond_length_angstrom": 2.24, "formation_energy_ev_per_atom": -2.894, "static_dielectric_constant": 21.716, "refractive_index": 2.173, "tauc_gap_ev": 3.356, "bulk_modulus_gpa": 49.777, "shear_modulus_gpa": 21.931, "electronic_dielectric_constant": 4.476, "hse06_gap_between_levels_at_gamma_ev": 3.486, "failures": [], "structure_from_the_learned_potential": {"cubic_cell_side_angstrom": 11.814, "positions_angstrom": {"Ba": [[4.249, 7.584, 9.39], [8.46, 9.392, 3.087]], "O": [[3.444, 5.551, 2.191], [8.106, 0.129, 9.689], [7.701, 7.756, 9.947], [1.946, 8.783, 10.418], [4.777, 7.231, 4.387], [1.808, 6.923, 8.223], [8.289, 6.844, 4.293], [10.718, 7.91, 9.122], [11.534, 3.195, 11.131], [5.211, 9.301, 7.815], [6.174, 2.865, 9.327], [7.15, 6.556, 7.218], [10.468, 4.692, 5.486], [7.686, 3.43, 7.251], [4.916, 5.278, 8.24], [4.42, 3.299, 3.289], [9.211, 1.267, 7.175], [1.707, 4.188, 0.871], [6.249, 5.079, 4.428], [10.786, 10.91, 7.883], [0.412, 1.04, 6.504], [0.041, 5.269, 9.602], [10.756, 8.002, 3.091], [9.988, 7.449, 6.438], [2.457, 11.279, 0.426], [0.323, 5.672, 2.327], [9.683, 5.368, 2.808], [8.051, 3.051, 4.493], [4.233, 1.162, 1.392], [9.573, 5.529, 11.662], [2.327, 9.379, 4.936], [1.858, 8.232, 2.075], [0.586, 7.242, 5.021], [4.177, 10.797, 3.012], [6.971, 6.231, 1.598], [11.266, 10.102, 5.084], [8.607, 2.851, 10.348], [0.145, 7.185, 0.126], [6.416, 0.361, 7.25], [8.906, 5.437, 8.828], [6.753, 9.083, 5.284], [6.308, 10.056, 1.587], [1.848, 3.424, 8.599], [10.649, 3.332, 8.08], [2.277, 5.956, 10.944], [8.72, 11.376, 4.957], [2.749, 2.443, 11.16], [10.299, 1.716, 4.755], [2.687, 0.697, 4.499], [3.186, 4.813, 5.604], [4.914, 3.79, 0.307], [8.321, 0.178, 2.071], [0.893, 10.792, 2.677], [7.712, 3.459, 1.501], [6.667, 1.207, 0.152], [1.738, 2.039, 2.356], [8.344, 9.424, 7.896], [6.415, 0.884, 3.735], [9.049, 7.996, 0.851], [6.834, 5.159, 10.61]], "Pb": [[1.316, 2.317, 4.878], [11.804, 8.919, 7.054], [2.755, 7.34, 6.046], [3.856, 0.59, 10.924], [3.896, 10.885, 5.28], [0.55, 4.952, 7.354], [3.862, 3.476, 7.585], [0.085, 1.447, 8.617], [0.832, 9.849, 0.243], [4.555, 8.703, 2.252], [8.94, 0.943, 11.671], [11.638, 3.355, 1.762], [5.82, 2.563, 5.049], [9.562, 10.186, 9.649]], "Zr": [[4.244, 5.23, 3.979], [6.679, 3.281, 11.547], [10.491, 11.743, 6.025], [7.526, 1.521, 8.409], [9.444, 3.119, 6.209], [1.834, 6.334, 1.21], [8.505, 1.117, 3.792], [10.445, 6.53, 4.679], [2.503, 0.149, 2.411], [6.648, 7.068, 5.339], [10.501, 6.73, 1.434], [8.868, 7.395, 8.229], [0.741, 9.061, 3.729], [1.564, 3.999, 10.603], [6.06, 0.151, 1.866], [3.451, 3.192, 1.453], [7.737, 4.922, 2.875], [7.889, 6.7, 11.611], [6.833, 4.786, 8.592], [6.69, 10.15, 7.017], [10.076, 4.227, 10.025], [0.753, 7.253, 9.914]]}}, "structure_relaxed_by_dft": {"cubic_cell_side_angstrom": 11.784, "positions_angstrom": {"Ba": [[4.22, 7.406, 9.38], [8.496, 9.475, 3.187]], "O": [[3.591, 6.075, 1.931], [8.187, 0.059, 9.773], [7.416, 7.505, 9.873], [1.903, 8.725, 10.231], [4.851, 7.425, 4.237], [1.736, 6.797, 8.065], [8.205, 6.794, 4.238], [10.576, 7.818, 9.051], [11.589, 3.171, 11.111], [5.106, 9.227, 7.867], [6.244, 2.725, 9.528], [6.98, 6.448, 7.207], [10.417, 4.797, 5.617], [7.595, 3.37, 7.343], [4.784, 4.89, 8.408], [4.134, 3.452, 3.264], [9.195, 1.288, 7.183], [1.885, 4.178, 0.805], [6.113, 5.114, 4.401], [10.653, 10.866, 7.72], [0.379, 1.098, 6.403], [0.076, 5.203, 9.532], [10.697, 7.986, 3.031], [9.781, 7.568, 6.365], [2.682, 10.983, 0.515], [0.364, 5.638, 2.158], [9.725, 5.37, 2.864], [7.948, 3.243, 4.635], [4.24, 1.098, 1.359], [9.536, 5.481, 11.642], [2.381, 9.411, 4.638], [1.675, 8.312, 1.882], [0.503, 7.344, 5.025], [4.308, 10.881, 3.07], [6.954, 5.871, 1.55], [11.166, 10.127, 4.972], [8.716, 2.755, 10.46], [0.079, 7.191, 0.002], [6.376, 0.346, 7.445], [8.877, 5.38, 8.776], [6.82, 9.091, 5.414], [6.354, 9.995, 1.633], [1.784, 3.268, 8.569], [10.592, 3.296, 8.101], [2.268, 5.958, 10.789], [8.655, 11.577, 4.852], [3.061, 2.485, 10.86], [10.212, 1.909, 4.745], [2.672, 0.717, 4.472], [2.867, 5.403, 5.149], [5.126, 3.732, 0.526], [8.251, 0.164, 2.129], [0.79, 10.849, 2.614], [7.937, 3.147, 1.832], [6.681, 1.148, 0.201], [1.749, 1.934, 2.175], [8.225, 9.374, 8.073], [6.364, 1.156, 3.72], [8.934, 7.931, 0.863], [6.919, 4.972, 10.653]], "Pb": [[1.314, 2.367, 4.799], [11.682, 8.901, 6.924], [2.83, 7.494, 5.997], [4.019, 0.372, 10.948], [3.909, 10.889, 5.288], [0.822, 4.877, 7.164], [4.078, 2.75, 8.498], [0.094, 1.445, 8.557], [0.846, 9.799, 0.176], [4.48, 8.763, 2.178], [9.043, 0.818, 11.737], [11.653, 3.348, 1.706], [5.645, 2.775, 5.117], [9.69, 10.155, 9.608]], "Zr": [[4.174, 5.47, 3.713], [6.891, 3.206, 11.755], [10.399, 0.019, 5.916], [7.597, 1.468, 8.514], [9.398, 3.189, 6.291], [1.832, 6.38, 1.038], [8.435, 1.402, 3.684], [10.38, 6.565, 4.679], [2.5, 0.085, 2.434], [6.593, 7.091, 5.32], [10.461, 6.711, 1.388], [8.729, 7.343, 8.197], [0.671, 9.087, 3.623], [1.585, 3.988, 10.506], [6.075, 0.123, 1.95], [3.512, 3.048, 1.367], [7.791, 4.853, 3.026], [7.807, 6.62, 11.609], [6.769, 4.729, 8.642], [6.605, 10.114, 7.153], [10.083, 4.215, 9.97], [0.682, 7.221, 9.756]]}}, "run_times": ["melt and quench on the learned potential PET-MAD-S 1.6 (with VASP's single points, to correct its pressure), 6 runs (98 atoms): 7,021 to 8,003 s each on 4 vCPUs (Intel Xeon).", "r²SCAN+rVV10 relaxation in VASP, 6 runs (98 atoms): 350 to 2,526 s each on 16 vCPUs (AMD EPYC, Intel Xeon).", "r²SCAN response to a field in VASP, 4 runs (98 atoms): 1,719 to 8,062 s each on 16 vCPUs (AMD EPYC, Intel Xeon).", "r²SCAN response to a field in VASP (again, by damped steps, as the Born charges had missed their sum rule), 3 runs (98 atoms): 2,583 to 5,744 s each on 16 vCPUs (AMD EPYC, Intel Xeon).", "r²SCAN+rVV10 force constants in VASP, 4 runs (98 atoms): 762 to 1,137 s each on 16 vCPUs (AMD EPYC).", "r²SCAN+rVV10 elastic constants in VASP, 6 runs (98 atoms): 1,183 to 2,705 s each on 16 vCPUs (AMD EPYC, Intel Xeon).", "HSE06 levels in VASP, 4 runs (98 atoms): 408 to 468 s each on 16 vCPUs (AMD EPYC, Intel Xeon).", "r²SCAN optical spectrum in VASP, 4 runs (98 atoms): 883 to 1,866 s each on 16 vCPUs (AMD EPYC, Intel Xeon).", "r²SCAN response to a field in VASP (again, by damped steps, as the Born charges had missed their sum rule), with no result: 5,005 s on 16 vCPUs (AMD EPYC)."]}